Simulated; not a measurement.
{"formula": "RbCr5Te8", "space_group": "C2/m", "property": "magnetic moments under pressure", "method": {"name": "r²SCAN+rVV10, from cells of slightly less and more volume with the shape and atoms relaxed, at 0 K", "program": "dft", "known_error": "In our tests of r²SCAN on three strongly magnetic metals, the net moment's fall with pressure was within 12% of the measured one in two of them, but three times too small in YFe₂, and in 29 crystals whose d ln m/d ln V was 1 or more, another meta-GGA found no magnetic order in half, and typically differed by a factor of two in the rest."}, "notes": ["The values leave out spin–orbit coupling.", "The remaining notes are on the crystal's structure and ground state.", "r²SCAN+rVV10 can give a metal moments that are too large, or that the real one lacks, and can choose the wrong order.", "r²SCAN's large moments on Cr made several metals' volumes over 5% too large in our tests."], "values": {"log_moment_slope_with_log_volume": 0.37, "hydrostatic_bulk_modulus_GPa": 39.0}, "structure": {"cell": {"a": 20.415, "b": 3.988, "c": 9.645, "beta": 104.51}, "sites": [["Rb", "2a", 0, 0, 0], ["Cr", "2d", 0, 0.5, 0.5], ["Cr", "4i", 0.1588, 0, 0.4822], ["Cr", "4i", 0.2042, 0, 0.8319], ["Te", "4i", 0.0735, 0, 0.6587], ["Te", "4i", 0.2612, 0, 0.3427], ["Te", "4i", 0.3302, 0, 0.0077], ["Te", "4i", 0.413, 0, 0.6745]], "relaxed_in": "r²SCAN+rVV10", "starting_structure": "a calculated one from the Materials Project"}, "ground_state": {"method": "r²SCAN+rVV10", "program": "dft", "energy_above_hull_meV_per_atom": 0, "magnetic_order": "ferromagnetic"}, "notes_on_the_results": {"notes": ["With 2% less and more volume (steps of 0.02 in ln V), and the shape and atoms relaxed, in the same magnetic order, the pressure changes by +0.82 and −0.74 GPa, which is a bulk modulus of 39.0 GPa. Each 1% of volume changes a by 0.38%, b by 0.24% and c by 0.44%, and the angles too.", "The integral of the spin density's size, which is 1.42 μB per atom, changes by −0.71% when squeezed and by +0.77% when stretched, so d ln m/d ln V is 0.37. The net moment changes by +0.002 and −0.001 μB per formula unit."]}, "run_times": {"this_property": ["r²SCAN+rVV10 relaxation in a fixed cell, 7 runs (14 atoms, 240 k-points, spin-polarised): from 67 s (3 steps) to 1.9 min (4 steps) on 16 vCPUs (AMD EPYC), summing to 12 min."]}}